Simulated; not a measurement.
{"formula": "CsDyCdSe3", "space_group": "Cmcm", "property": "relaxed structure and ground state", "method": {"name": "r²SCANh", "program": "our DFT code", "in_general": "The crystal is relaxed with density functional theory in our DFT code, a plane-wave PAW code, using r²SCANh, a hybrid of r²SCAN with a tenth of exact exchange, with spin. DFT starts from a learned potential's guess (PET-MAD or PET-OMat) where that lies near the starting structure, and from the starting structure too where the guess goes far. A few collinear magnetic orders are tried wherever a moment survives, and the relaxation keeps the starting symmetry unless such an order lowers it. All this is at 0 K, for perfectly ordered crystals, without zero-point energy, spin–orbit coupling, a Hubbard U or long-range dispersion forces. Here r²SCAN relaxes each crystal first and searches its magnetic orders. r²SCANh then relaxes it again on a coarser k-mesh, and its energy is corrected to the usual mesh by the change that r²SCAN shows between the two. That leaves an error of about 2 meV per atom in an insulator, and up to 20 in a metal. Where both functionals give a crystal no moments and a gap of over 0.15 eV, and r²SCAN shows that the coarser mesh displaces its structure, that is corrected in the same way.", "caveats": ["Holding 4f in the core can leave false steps in formation energy against La and Lu, which keep it in the valence. We haven't measured them in r²SCANh. A frozen 4f shell overstates the lanthanides' contraction. In our r²SCAN tests against measured cells, insulators' volumes were typically 2% too large with Pr or Nd and 1 to 2% too small with Dy to Tm, against 0.5% too large with Y, La or Lu.", "Our PAW files hold the 4f electrons of Dy in the core, as those of a trivalent ion, so its 4f moments and levels are left out unless a method treats that shell by name."]}, "notes": ["Dy is calculated as trivalent, with its 4f electrons held in the core, so their moment and levels are left out. Its PAW file is pslibrary's, regenerated by Quantum ESPRESSO 7.5's atomic code with an added f projector that was set by agreement with VASP.", "Holding 4f in the core can leave false steps in formation energy against La and Lu, which keep it in the valence. We haven't measured them in r²SCANh. A frozen 4f shell overstates the lanthanides' contraction. In our r²SCAN tests against measured cells, insulators' volumes were typically 2% too large with Pr or Nd and 1 to 2% too small with Dy to Tm, against 0.5% too large with Y, La or Lu."], "values": {"volume_Å3_per_atom": 31.92, "density_g_per_cm3": 5.59, "formation_energy_eV_per_atom": -1.653, "band_gap_eV": 3.23, "least_direct_gap_eV": 3.23, "magnetic_order_without_4f_moments": "none"}, "structure": {"cell": {"a": 4.267, "b": 16.121, "c": 11.136}, "sites": [["Cs", "4c", 0, 0.2572, 0.25], ["Dy", "4a", 0, 0, 0], ["Cd", "4c", 0, 0.5415, 0.25], ["Se", "4c", 0, 0.9417, 0.25], ["Se", "8f", 0, 0.3822, 0.5452]], "relaxed_in": "r²SCANh", "starting_structure": "a measured one from the Crystallography Open Database", "before_relaxation": {"space_group": "Cmcm", "cell": {"a": 4.242, "b": 15.827, "c": 11.083}, "sites": [["Cs", "4c", 0, 0.2574, 0.25], ["Dy", "4a", 0, 0, 0], ["Cd", "4c", 0, 0.5417, 0.25], ["Se", "4c", 0, 0.9402, 0.25], ["Se", "8f", 0, 0.3798, 0.5453]]}}, "measured": ["Measured at 153 K: a = 4.242 Å, b = 15.827 Å and c = 11.083 Å (Mitchell et al., Inorganic Chemistry, 2003; COD 4313794). The relaxed volume is 3.0% larger. In the measured cell, the relaxed fractional coordinates put every atom within 0.04 Å of its measured place."], "notes_on_the_results": {"notes": ["Relaxed CsDyCdSe₃: space group Cmcm, 12 atoms in the primitive cell, 31.92 Å³ per atom, 5.59 g/cm³", "Neighbours: Cs has 8 Se (2 at 3.66, 4 at 3.85 and 2 at 3.86 Å). Dy has 6 Se (4 at 2.90 and 2 at 2.94 Å) [DySe₆ octahedron, angles 85 to 95°]. Cd has 4 Se (2 at 2.59 and 2 at 2.67 Å) [CdSe₄ tetrahedron, angles 106 to 123°]. Se1 has 2 Cd at 2.67 Å, 2 Dy at 2.94 Å and 2 Cs at 3.66 Å. Se2 has 1 Cd at 2.59 Å, 2 Dy at 2.90 Å and 3 Cs (2 at 3.85 and 1 at 3.86 Å). The shortest Dy–Cd distance is 3.57 Å.", "Formation energy: −1.653 eV per atom, from bcc Cs (space group Im-3m), hcp Dy (space group P6_3/mmc, with weak ferromagnetic 5d moments in r²SCANh), hcp Cd (space group P6_3/mmc) and trigonal Se (space group P3_121).", "Magnetism: no moments. Dy's 4f moment is left out, since its 4f electrons are held in the core.", "r²SCAN had relaxed the crystal to 31.97 Å³ per atom.", "Band gap (r²SCANh): 3.23 eV, direct, at Γ. On this structure r²SCAN's gap is 2.69 eV, and direct."]}, "run_times": {"this_calculation": ["Our DFT code, r²SCAN single point, 4 runs (12 atoms): from 8 s (20 k-points) to 32 s (24 k-points, spin-polarised) on 4 vCPUs (AMD EPYC), summing to 72 s.", "Our DFT code, r²SCAN relaxation (12 atoms, 24 k-points, 5 steps): 25 s on 4 vCPUs (AMD EPYC).", "Our DFT code, r²SCANh relaxation (12 atoms, 20 k-points, 4 steps): 5.5 min on 16 vCPUs (Intel Xeon).", "Our DFT code, r²SCAN single point with band energies (12 atoms, 24 k-points, bands at 49 k-points): 6 s on 16 vCPUs (AMD EPYC).", "Our DFT code, r²SCAN single point with band energies (12 atoms, 24 k-points, bands at 8 k-points): 10 s on 4 vCPUs (AMD EPYC).", "Our DFT code, r²SCANh single point with band energies (12 atoms, 24 k-points, bands at 1 k-point): 2.1 min on 16 vCPUs (Intel Xeon).", "Together these used 2.2 vCPU-hours."]}}